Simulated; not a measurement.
{"formula": "MgF2", "space_group": "P4_2/mnm", "property": "relaxed structure and ground state", "method": {"name": "r²SCAN-L", "program": "VASP 6.6.1", "in_general": "The crystal is relaxed with density functional theory in VASP, a plane-wave PAW code, using r²SCAN-L, a meta-GGA functional that takes the density's Laplacian in place of the orbitals' kinetic energy, with spin. DFT starts from a learned potential's guess (PET-MAD or PET-OMat) where that lies near the starting structure, and from the starting structure too where the guess goes far. A few collinear magnetic orders are tried wherever a moment survives, and the relaxation keeps the starting symmetry unless such an order lowers it. All this is at 0 K, for perfectly ordered crystals, without zero-point energy, spin–orbit coupling, a Hubbard U or long-range dispersion forces. VASP gives the energies, forces and stresses, and our own optimiser moves the atoms and the cell, with the stress corrected for the finite cutoff. With moments it converges badly in VASP at these settings. In our tests on 16 small magnets a tenth of its runs failed, and only four crystals had a result after four or more hours on 16 CPUs. Four elements that it doesn't take here converged in it to energies that seem too low by over 0.1 eV per atom, and a compound could do the same.", "caveats": ["In our tests this functional took one or more elements, which it isn't run on, to energies that seem too low by over 0.1 eV per atom. A compound could do the same."]}, "values": {"volume_Å3_per_atom": 10.81, "density_g_per_cm3": 3.19, "formation_energy_eV_per_atom": -3.677, "band_gap_eV": 7.6, "least_direct_gap_eV": 7.6, "magnetic_order": "none"}, "structure": {"cell": {"a": 4.617, "c": 3.042}, "sites": [["Mg", "2a", 0, 0, 0], ["F", "4f", 0.303, 0.303, 0]], "relaxed_in": "r²SCAN-L", "starting_structure": "a measured one from the Crystallography Open Database", "before_relaxation": {"space_group": "P4_2/mnm", "cell": {"a": 4.625, "c": 3.052}, "sites": [["Mg", "2a", 0, 0, 0], ["F", "4f", 0.303, 0.303, 0]]}}, "measured": ["Measured at an unlisted temperature: a = 4.625 Å and c = 3.052 Å (Baur, Acta Crystallographica, 1956; COD 9007434). The relaxed volume is 0.7% smaller. In the measured cell, the relaxed fractional coordinates put every atom within 0.01 Å of its measured place."], "notes_on_the_results": {"notes": ["Relaxed MgF₂: space group P4_2/mnm, 6 atoms in the primitive cell, 10.81 Å³ per atom, 3.19 g/cm³", "Neighbours: Mg has 6 F (2 at 1.98 and 4 at 1.99 Å) [MgF₆ octahedron, angles 80 to 100°]. F has 3 Mg (1 at 1.98 and 2 at 1.99 Å). The shortest Mg–Mg distance is 3.04 Å.", "Formation energy: −3.677 eV per atom, from hcp Mg (space group P6_3/mmc) and F₂ molecules.", "Magnetism: no moments survive from a start with parallel spins.", "Band gap (r²SCAN-L): 7.60 eV, direct, at Γ."]}, "run_times": {"this_calculation": ["VASP, r²SCAN-L single point, 2 runs (6 atoms): 29 s (72 k-points, spin-polarised, light settings) and 40 s (300 k-points) on 4 vCPUs (Intel Xeon).", "The learned potential PET-OMat, finite-difference Hessian to precondition DFT's relaxation (6 atoms): 8 s on 4 vCPUs (Intel Xeon).", "VASP, r²SCAN-L relaxation (6 atoms, 72 k-points, 3 steps): 72 s on 4 vCPUs (Intel Xeon).", "VASP, r²SCAN-L single point with band energies (6 atoms, 128 k-points, bands at 111 k-points): 69 s on 4 vCPUs (Intel Xeon).", "Together these used 15 vCPU-minutes."]}}